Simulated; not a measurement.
{"series": "A surface atom takes its neighbour's end group and leaves with two (the atom's end groups: Cl; the atom's bonds to the solid: 3; the group that moves: Cl)", "what_changes": "the surface and its site", "about": "These values are gathered from the members' own records, and the series may have further members that aren't given here. A pair of members is compared in the methods that have both. The methods disagree on it if two put it in opposite orders, each by more than any stated margin, and it's otherwise too close to tell if one is within that margin. Signs are counted likewise. A percentage is null where the mean size is within the margin. Agreement between methods doesn't show that they're right.", "quantities": [{"quantity": "the largest rise on the whole way from the reactants to the products, any desorption included, in eV", "methods_and_checks": ["Plane-wave PAW DFT on slabs in the DFT code, with no zero-point terms. A learned potential proposed the structures, r²SCAN+rVV10 converged them, and any other method is a single point on those. Against seven measured activation energies of eliminations from silanes, halodisilanes and germanes in the gas, r²SCAN+rVV10 with zero-point terms was off by 0.18 eV on average (8%), and missed our mark on the changes between like reactions (0.28 eV off, or about 100% of their mean size). On those molecules ωB97M-V (7%) and CCSD(T) (5%) met our marks. Taking SiF₂, SiCl₂, GeCl₂ or GeBr₂ out of a whole dimer on a perfect (100) terrace needed about twice the energy that their measured desorption temperatures imply (2.1 eV or 93% more, for an assumed prefactor of 10¹⁴ per second), which missed our mark, so a real face probably loses them by another route. RPBE has no dispersion term, so can put a state that dispersion binds, as it does a large adsorbed molecule, far too high. The methods' agreement is therefore also counted without it."], "members": [{"member": "Ge(100)-(2×1), with one Cl on each dimer atom; site 1; (*Ge)₂(*GeCl)GeCl", "note": "Its own record lists a doubt.", "r²SCAN+rVV10": 3.69, "HSE06-D3(BJ)": 3.9, "rev-vdW-DF2": 2.65, "RPBE": 1.91}, {"member": "Si(100)-(2×1), with one Cl on each dimer atom; site 1; (*Si)₂(*SiCl)SiCl", "note": "Its own record lists a doubt.", "r²SCAN+rVV10": 5.61, "HSE06-D3(BJ)": 5.78, "rev-vdW-DF2": 4.85, "RPBE": 4.41}, {"member": "Si₀.₅Ge₀.₅(100)-(2×1), with one Cl on each dimer atom; site 1; (*Ge)(*GeCl)(*Si)SiCl", "note": "Other bonds changed too, so its value isn't this step's."}, {"member": "Si₀.₅Ge₀.₅(100)-(2×1), with one Cl on each dimer atom; site 2; (*Si)₂(*SiCl)GeCl", "note": "Other bonds changed too, so its value isn't this step's."}, {"member": "Si₀.₅Ge₀.₅(100)-(2×1), with one Cl on each dimer atom; site 3; (*Ge)₂(*SiCl)GeCl", "note": "No saddle was found. Its own record lists a doubt.", "r²SCAN+rVV10": 4.74, "HSE06-D3(BJ)": 4.97, "rev-vdW-DF2": 3.8, "RPBE": 2.92}], "agreement": {"margin": 0.03, "all methods but RPBE": {"on_each_member's_sign": {"agree": 3, "disagree": 0}, "on_each_pair's_order": {"agree": 3, "disagree": 0}}, "all methods": {"on_each_member's_sign": {"agree": 3, "disagree": 0}, "on_each_pair's_order": {"agree": 3, "disagree": 0}}, "HSE06-D3(BJ) against r²SCAN+rVV10": {"on_each_member's_sign": {"agree": 3, "disagree": 0}, "on_each_pair's_order": {"agree": 3, "disagree": 0}, "mean_difference": 0.203, "mean_absolute_difference_as_percent_of_the_mean_size": 4.3, "mean_absolute_difference_in_changes_between_members_as_percent_of_their_mean_size": 3.1}, "rev-vdW-DF2 against r²SCAN+rVV10": {"on_each_member's_sign": {"agree": 3, "disagree": 0}, "on_each_pair's_order": {"agree": 3, "disagree": 0}, "mean_difference": -0.913, "mean_absolute_difference_as_percent_of_the_mean_size": 19.5, "mean_absolute_difference_in_changes_between_members_as_percent_of_their_mean_size": 14.6}, "RPBE against r²SCAN+rVV10": {"on_each_member's_sign": {"agree": 3, "disagree": 0}, "on_each_pair's_order": {"agree": 3, "disagree": 0}, "mean_difference": -1.6, "mean_absolute_difference_as_percent_of_the_mean_size": 34.2, "mean_absolute_difference_in_changes_between_members_as_percent_of_their_mean_size": 32.3}}}, {"quantity": "the reaction energy, in eV", "methods_and_checks": ["Plane-wave PAW DFT on slabs in the DFT code, with no zero-point terms. A learned potential proposed the structures, r²SCAN+rVV10 converged them, and any other method is a single point on those. Against seven measured activation energies of eliminations from silanes, halodisilanes and germanes in the gas, r²SCAN+rVV10 with zero-point terms was off by 0.18 eV on average (8%), and missed our mark on the changes between like reactions (0.28 eV off, or about 100% of their mean size). On those molecules ωB97M-V (7%) and CCSD(T) (5%) met our marks. Taking SiF₂, SiCl₂, GeCl₂ or GeBr₂ out of a whole dimer on a perfect (100) terrace needed about twice the energy that their measured desorption temperatures imply (2.1 eV or 93% more, for an assumed prefactor of 10¹⁴ per second), which missed our mark, so a real face probably loses them by another route. RPBE has no dispersion term, so can put a state that dispersion binds, as it does a large adsorbed molecule, far too high. The methods' agreement is therefore also counted without it."], "members": [{"member": "Ge(100)-(2×1), with one Cl on each dimer atom; site 1; (*Ge)₂(*GeCl)GeCl", "note": "Its own record lists a doubt.", "r²SCAN+rVV10": 3.69, "HSE06-D3(BJ)": 3.9, "rev-vdW-DF2": 2.65, "RPBE": 1.8}, {"member": "Si(100)-(2×1), with one Cl on each dimer atom; site 1; (*Si)₂(*SiCl)SiCl", "note": "Its own record lists a doubt.", "r²SCAN+rVV10": 5.61, "HSE06-D3(BJ)": 5.78, "rev-vdW-DF2": 4.85, "RPBE": 4.01}, {"member": "Si₀.₅Ge₀.₅(100)-(2×1), with one Cl on each dimer atom; site 1; (*Ge)(*GeCl)(*Si)SiCl", "note": "Its own record lists a doubt. It's to the lowest product found.", "r²SCAN+rVV10": 4.48, "HSE06-D3(BJ)": 4.65, "rev-vdW-DF2": 3.58, "RPBE": 2.78}, {"member": "Si₀.₅Ge₀.₅(100)-(2×1), with one Cl on each dimer atom; site 2; (*Si)₂(*SiCl)GeCl", "note": "Its own record lists a doubt. It's to the lowest product found.", "r²SCAN+rVV10": 5.08, "HSE06-D3(BJ)": 5.26, "rev-vdW-DF2": 4.16, "RPBE": 3.32}, {"member": "Si₀.₅Ge₀.₅(100)-(2×1), with one Cl on each dimer atom; site 3; (*Ge)₂(*SiCl)GeCl", "note": "Its own record lists a doubt.", "r²SCAN+rVV10": 4.74, "HSE06-D3(BJ)": 4.97, "rev-vdW-DF2": 3.8, "RPBE": 2.92}], "agreement": {"margin": 0.03, "all methods but RPBE": {"on_each_member's_sign": {"agree": 5, "disagree": 0}, "on_each_pair's_order": {"agree": 10, "disagree": 0}}, "all methods": {"on_each_member's_sign": {"agree": 5, "disagree": 0}, "on_each_pair's_order": {"agree": 10, "disagree": 0}}, "HSE06-D3(BJ) against r²SCAN+rVV10": {"on_each_member's_sign": {"agree": 5, "disagree": 0}, "on_each_pair's_order": {"agree": 10, "disagree": 0}, "mean_difference": 0.192, "mean_absolute_difference_as_percent_of_the_mean_size": 4.1, "mean_absolute_difference_in_changes_between_members_as_percent_of_their_mean_size": 3.6}, "rev-vdW-DF2 against r²SCAN+rVV10": {"on_each_member's_sign": {"agree": 5, "disagree": 0}, "on_each_pair's_order": {"agree": 10, "disagree": 0}, "mean_difference": -0.912, "mean_absolute_difference_as_percent_of_the_mean_size": 19.3, "mean_absolute_difference_in_changes_between_members_as_percent_of_their_mean_size": 13.5}, "RPBE against r²SCAN+rVV10": {"on_each_member's_sign": {"agree": 5, "disagree": 0}, "on_each_pair's_order": {"agree": 10, "disagree": 0}, "mean_difference": -1.75, "mean_absolute_difference_as_percent_of_the_mean_size": 37.2, "mean_absolute_difference_in_changes_between_members_as_percent_of_their_mean_size": 15.8}}}]}